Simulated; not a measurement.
{"formula": "LaMg8Sb6", "space_group": "R-3", "property": "optical response and colour of a metal", "method": {"name": "r²SCAN+rVV10", "program": "dft", "known_error": "In our tests on 21 metals, its reflectance near 633 nm missed the measured one by 4 percentage points in the median, but by 19 to 28 in copper, TiN and AuAl₂, and in an earlier test by 38 in VN."}, "notes": ["The spectrum is that of independent particles, without local fields or spin–orbit coupling. The free electrons' damping isn't calculated, but taken as 0.1 eV. The transitions between bands are smeared by 0.1 eV, and their lifetimes, which would smooth peaks and dips, are left out.", "A reflectance is a flat surface's at normal incidence, and the colour is that of its mirror reflection in daylight. They and ε are means over polarisations. The film is free-standing and has that mean ε, and the sunlight is AM1.5G. The sphere is far smaller than the wavelength, and a value for a range is a mean over photon energy.", "r²SCAN+rVV10 misplaces the f levels of La, so the transitions from or to them are unreliable.", "The lowest plasmon is taken as the first energy at which ε₁ rises through zero with an ε₂ under 2, or under 5 if that zero is sharp. The strongest peak of energy loss can lie far higher. Over 8 eV ε₁ often grazes zero, so the plasmon can be many eV wide, and another zero could have counted. Its energy hasn't been tested against measurement."], "values": {"unscreened_plasma_energy_of_free_electrons_eV": 2.4, "least_unscreened_plasma_energy_over_polarisations_eV": 0.69, "polarisation_of_plasmon_and_onset": "across c", "lowest_plasmon_eV": 13.36, "interband_onset_eV": null, "reflectance_percent": {"450 nm": 48, "550 nm": 40, "633 nm": 35, "650 nm": 34}, "permittivity_at_633_nm": {"ε1": 15, "ε2": 2.7}, "interband_ε2": {"0.5 eV": 2.8, "0.75 eV": 5.1, "1 eV": 2.4, "1.25 eV": 2.2, "1.5 eV": 1.1, "2 eV": 2.9, "3 eV": 23, "5 eV": 9.2}, "colour_CIELAB": {"L*": 69, "a*": -1, "b*": -9, "C*": 9}, "sunlight_absorbed_by_an_opaque_piece_percent": 64, "daylight_through_a_10_nm_film_percent": 40, "width_of_hyperbolic_range_eV": 0.38, "absorption_of_a_small_sphere_in_water_um2_per_um3": {"400 to 700 nm": 4.6, "700 to 1350 nm": 3.1}, "mean_interband_ε2_from_800_to_2500_nm": 2.9}, "structure": {"cell": {"a": 8.058, "c": 21.81}, "sites": [["La", "3a", 0, 0, 0], ["Mg", "6c", 0, 0, 0.3331], ["Mg", "18f", 0.0027, 0.3305, 0.1213], ["Sb", "18f", 0.0022, 0.3436, 0.9218]], "relaxed_in": "r²SCAN+rVV10", "starting_structure": "a calculated one from the Alexandria database"}, "ground_state": {"method": "r²SCAN+rVV10", "program": "dft", "energy_above_hull_meV_per_atom": 21, "magnetic_order": "none"}, "notes_on_the_results": {"notes": ["The free electrons' plasma energy is 2.40 eV (2.9 across c and 0.7 along c). The plasmon is given for light polarised across c, where the crystal conducts best. That polarisation's ε₁ first rises through zero at 0.96 eV, but with an ε₂ of 3.3 that is too damped to count as a plasmon. With such a loss a zero counts only if its width is under a fifth of its energy, and this one's width is 0.28 eV, which depends on the assumed damping. The lowest zero that is sharp, or has little loss, is the plasmon at 13.36 eV.", "Up to 8 eV, the mean ε₂ of the transitions between bands has local peaks of 5.6 at 0.7 eV and 23 at 3.0 eV. For light polarised across c, the ε₂ of the transitions between bands is already over 1 at 0.3 eV, the lowest energy that is looked at, so no onset is given. A clear window, in which it stays under 1 just above the plasmon, is looked for only where the plasmon lies under 5 eV.", "At 633 nm, depending on the polarisation, it reflects 33% across c and 39% along c, a contrast of 6 points.", "Between 0.5 and 5 eV, a small sphere of it in water absorbs with its most prominent peak at 0.88 eV, where its cross-section for each volume is 13 μm² per μm³ and ε is −1.9 + 4.4i for the polarisation that absorbs most. By 5 eV that cross-section has risen further, to 57. The sphere's plasmon needs ε₁ near −3.5 and a small ε₂.", "From 0.3 eV, the lowest energy that is looked at, to 0.68 eV the crystal is hyperbolic: ε₁ is negative for one polarisation and positive for another, and in both larger in size than ε₂. The loss matters least at 0.44 eV, where ε is −34 + 12i across c and 15 + 1.6i along c. Its upper end is set by the negative ε₁, and just beyond it ε is −7.3 + 7.5i across c.", "The remaining notes are on the crystal's structure and ground state.", "The ground state's Fermi level lies about 0.5 eV above a gap of about 0.5 eV, with 1 electron between them for every 15 atoms."]}, "run_times": {"this_property": ["r²SCAN+rVV10 single point with independent-particle optics (15 atoms, 196 k-points, 216 bands, k·p interpolation between the k-points): 62 s on 16 vCPUs (AMD EPYC)."]}}